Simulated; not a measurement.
{"formula": "Ba2FeV2O8(OH)", "space_group": "P2_1/m", "property": "altermagnetism and spin splitting", "method": {"name": "r²SCAN+U (U = 2.5 eV on Fe and 1 eV on V)", "program": "dft", "known_error": "Its classing of a given order agreed with a second analysis for all 137 antiferromagnets in our tests, and r²SCAN overstated the largest splitting by 40% in the one metal that we set against photoemission (Yang et al., arXiv:2405.12575)."}, "notes": ["These values belong to the calculated collinear order, which may well not be the real one, and another order would have others.", "A mean splitting is over a k-mesh with points where symmetry allows no splitting, which in our tests made it typically 5% too low, and can hide most of a small one.", "The remaining notes are on the crystal's structure and ground state.", "In our tests on oxides, the gap in r²SCAN with a U missed measured ones by 0.5 eV on average, and was about as often too wide as too narrow.", "r²SCAN+U can choose the wrong magnetic order, or give one to a crystal that really has none."], "caution": "Some of these results are doubtful; see the notes after them.", "values": {"is_altermagnet": true, "largest_spin_moment_within_a_sphere_μB": 4.02, "wave_type": "d", "mean_splitting_in_the_top_1_eV_of_filled_states_eV": 0.018, "mean_splitting_in_the_bottom_1_eV_of_empty_states_eV": 0.004, "largest_splitting_in_those_filled_states_eV": 0.172, "is_clearly_below_other_sorts_of_order": false, "best_other_order_less_best_altermagnet_meV_per_magnetic_atom": 0.0}, "structure": {"cell": {"a": 7.876, "b": 6.173, "c": 9.205, "beta": 113.13}, "sites": [["Ba", "2e", 0.2622, 0.25, 0.7533], ["Ba", "2e", 0.6783, 0.25, 0.589], ["Fe", "2a", 0, 0, 0], ["V", "2e", 0.0473, 0.25, 0.3345], ["V", "2e", 0.4369, 0.25, 0.1719], ["O", "2e", 0.1915, 0.25, 0.0479], ["O", "2e", 0.2703, 0.25, 0.4579], ["O", "2e", 0.5519, 0.25, 0.0521], ["O", "2e", 0.8225, 0.25, 0.9312], ["O", "2e", 0.9232, 0.25, 0.4461], ["O", "4f", 0.0053, 0.0144, 0.2191], ["O", "4f", 0.4986, 0.031, 0.2912], ["H", "2e", 0.7283, 0.25, 0.9767]], "relaxed_in": "r²SCAN+U (U = 2.5 eV on Fe and 1 eV on V)", "starting_structure": "a measured one from the Crystallography Open Database"}, "ground_state": {"method": "r²SCAN+U", "program": "dft", "energy_above_hull_meV_per_atom": 0, "magnetic_order": "antiferromagnetic"}, "notes_on_the_results": {"notes": ["In the calculated order, spins are opposed in all of the Fe–Fe pairs at 3.09 Å. The real crystal's pattern can be another.", "It is an altermagnet, of d-wave type. No translation or inversion takes one spin's atoms to the other's, but a twofold screw rotation does. So the two spins' bands are split, with a sign that changes across two surfaces through Γ. Of the orders that were searched, the best that isn't an altermagnet lies within 0.5 meV per Fe of it, which is too close to rank. That compares the best order of each sort on the structure and k-points of the search's rougher runs, and so leaves out what each gains by relaxing. The two oppose about the same shares of the near pairs of spins, so a list of orders by those shares may show them as one. An order that alternates from cell to cell is no altermagnet. For each of the 7 distinct ways to double the cell, the one that is most like this order was also run, with no atom moved from this order's own relaxed structure. The lowest of those, which alternates across the (100) planes, lies within 0.5 meV per Fe of it, which is too close to rank. The energy that is given for the best other order counts the lowest of the doubled cells too.", "The splittings leave out spin–orbit coupling, and are between each band and the same band of the other spin at its k-point. The largest splitting found in the top 1 eV of the filled states is 0.17 eV, between −1.01 and −0.84 eV from the valence top, at a point near k = (0.07, 0.36, 0.29). Bands are paired in order of energy, which understates a splitting where they cross. Here k is in the reciprocal axes of the conventional cell."]}, "run_times": {"this_property": ["r²SCAN+U single point, 8 runs (spin-polarised): from 30 s (30 atoms, 64 k-points) to 88 s (60 atoms, 32 k-points) on 16 vCPUs (AMD EPYC), summing to 7.8 min."]}}